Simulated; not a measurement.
{"formula": "V3Ir", "space_group": "Pm-3n", "property": "sound speeds, the Debye temperature, and rough estimates of the thermal conductivity", "method": {"name": "Christoffel's equation for sound, starting from the crystal as relaxed in BLYP", "program": "dft", "run_in": "BLYP", "by_quantity": ["Debye temperature, longitudinal speed of sound, transverse speed of sound: BLYP, from the elastic constants"], "in_general": "The elastic constants, from strained cells in the ground state's own method, give the speeds and the Debye temperature. Cahill's model gives the conductivity of a glass, and Slack's formula a rough one for the crystal, with no scattering calculated and the anharmonicity guessed from Poisson's ratio. In our test on 51 measured crystals, with r²SCAN's elastic constants, Slack's was typically off by a factor of 2.6, either way. The ground state's own program gives the stresses. Our own scripts fit the elastic constants to them, and apply the published formulas."}, "structure": {"cell": {"a": 4.838}, "sites": [["V", "6c", 0.25, 0, 0.5], ["Ir", "2a", 0, 0, 0]], "relaxed_in": "BLYP", "starting_structure": "a measured one from the Crystallography Open Database"}, "values": {"longitudinal_sound_speed_of_a_polycrystal_in_km/s": 5.94, "shear_sound_speed_of_a_polycrystal_in_km/s": 3.23, "Debye_mean_of_the_sound_speeds_in_km/s": 3.59, "highest_sound_speed_in_any_direction_in_km/s": 6.28, "lowest_sound_speed_in_any_direction_in_km/s": 2.95, "acoustic_impedance_of_a_polycrystal_in_MRayl": 60.1, "Debye_temperature_from_the_elastic_constants_in_K": 441, "least_lattice_thermal_conductivity_at_300_K_by_Cahill's_model_in_W/(m_K)": 1.02, "lattice_thermal_conductivity_at_300_K_by_Slack's_formula_in_W/(m_K)": null}, "notes_on_the_results": {"notes": ["Sound, from the elastic constants by the DFT code's BLYP: in a polycrystal 5.94 km/s lengthwise and 3.23 in shear, from a bulk modulus of 217 GPa, a shear modulus of 105 GPa and a density of 10.12 g/cm³. Its acoustic impedance is 60.1 MRayl.", "The three waves' speeds in km/s are 6.28, 2.95 and 2.95 along a. Over all directions they range from 2.95 to 6.28.", "Debye temperature: 441 K, from a mean speed of 3.59 km/s, which is over the single crystal's directions and weights the slowest waves most.", "Cahill's model gives 1.02 W/(m K) at 300 K for the conductivity that its lattice would have as a glass, which is roughly the least that it could have.", "In BLYP it is a metal, whose electrons carry and scatter heat, so Slack's estimate is left out."]}, "run_times": {"this_calculation": ["BLYP relaxation in a fixed cell for the elastic constants, 2 runs (8 atoms, 14×14×14 k-mesh): 31 s (3 steps) and 67 s (4 steps) on 16 vCPUs."]}}